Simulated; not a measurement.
{"material": "Pt(111) on MgO(001) (rock salt structure)", "family": "metal films on oxides and halides", "design": {"metal": "Pt(111)", "substrate": "MgO(001)"}, "interface": "Pt(111) on MgO(001) (rock salt structure)", "metal_structure": "fcc", "model": "A clean film on a clean face, at 0 K. It is strained to a common cell with at least six of its atoms to a layer, and never to a smaller one or a multiple of that, even where the two lattices match, so it usually meets the face at many different sites. The work of adhesion is the work to part them, or twice the metal's surface energy if that is less. The contact angle follows from it by the Young–Dupré equation.", "method": "r²SCAN+rVV10 with PAW at 450 eV, in the DFT code. The learned potential PET-MAD searched for the face's reconstruction and the film's placing, and DFT relaxed the lowest that it found, with the ceramic's lower half held and the film's outer layers rigid. There is no dipole correction. Each material's crystal and surface energy, and an insulator's band edges, were calculated once beforehand, and aren't among this design's timed runs.", "check_against_measurements": {"summary": "The work of adhesion was compared with published wetting, mostly read at second hand (Harding 1970, Ogino 1973, Li 1992, Gladkikh 2015, and others). Nearly all is of liquid drops, whose works were divided by 0.78, the median ratio of the liquids' measured tensions to the calculated surface energies. On 46 pairs, changes were 0.73 J/m² off, against 0.84 for predicting none, but changes of substrate alone were no better than predicting none, and Fe, Co and Ni on silica came out about 1 J/m² too low. So the least change is supported only for a change of metal. A single contact angle, fitted to all pairs, does better, at 0.60. Pairs that reacted in the laboratory were left out, though some are allowed here, such as Ti on MgO. The angle was not scored, and the height and the barrier are unchecked. Three pairs that were found later, on Y₂O₃ and BaTiO₃, were missed by 0.4 to 0.6 J/m², and leave those figures nearly as they are. Only 16 of the listed crystals were compared, so the rest are unchecked, as are films of Sb, Bi and compounds.", "properties": {"work of adhesion": {"bar": "missed, with an error in a change of 0.73 J/m² where at most 0.45 was allowed, and 73% of signs right where 80% were needed", "least_change_taken_as_resolved": "0.8 J/m²"}}, "failed": {"a work of adhesion's change between two substrates": "an error in a change of 0.68 J/m², against a bar of 0.45 and 0.60 for predicting no change"}}, "work_of_adhesion_J_per_m2": 1.02, "work_to_part_J_per_m2": 1.02, "work_to_part_before_sides_relax_J_per_m2": 1.16, "work_to_part_by_PET_MAD_J_per_m2": 0.71, "given_back_as_sides_relax_J_per_m2": {"film": 0.06, "ceramic": 0.08}, "contact_angle_degrees": 121, "metal_surface_energy_J_per_m2": 2.1, "ceramic_surface_energy_mean_of_both_faces_J_per_m2": 1.26, "first_layer_above_highest_ceramic_atom_angstrom": 2.54, "first_layer_to_nearest_ceramic_atom": {"Pt–O": {"least_angstrom": 2.38, "mean_angstrom": 2.92, "film_atoms": 14, "film_atoms_near_the_least": 4, "near_means_within_angstrom": 0.35}, "Pt–Mg": {"least_angstrom": 2.79, "mean_angstrom": 2.94, "film_atoms": 14, "film_atoms_near_the_least": 14, "near_means_within_angstrom": 0.35}}, "in_the_top_angstrom_of_a_cell_of_the_bare_face": "1 O and 1 Mg", "area_angstrom2": 96.8, "film_principal_strains": [0.0687, -0.0305], "angle_as_laid_between_film_shortest_in_plane_bond_and_face_shortest_repeat_degrees": 13.0, "k_mesh": [3, 3, 1], "electron_barrier_with_HSE06_edges_eV": 4.34, "ceramic_HSE06_gap_on_its_mesh_eV": 6.61, "barrier_range_over_the_middle_atoms_eV": 0.35, "barrier_definition": "The bulk's HSE06 conduction edge, lined up on the electrostatic potential at the slab's middle atoms, less the slab's r²SCAN+rVV10 Fermi level. The range is the span of those atoms' line-ups. That span is between single sites of a thin, relaxed slab, and isn't the mean's error. In 173 test designs the innermost atoms alone moved the mean by at most about 0.25 eV.", "bulk_HSE06_and_r2SCAN_edges_seconds_on_16_CPUs": 3, "structure_relaxed_by_PET_MAD": {"cell_angstrom": [[2.966, 8.899, 0.0], [-8.899, 5.933, 0.0], [0.0, 0.0, 26.856]], "elements": ["O", "O", "O", "O", "O", "O", "O", "O", "O", "O", "O", "Mg", "Mg", "Mg", "Mg", "Mg", "Mg", "Mg", "Mg", "Mg", "Mg", "Mg", "O", "O", "O", "O", "O", "O", "O", "O", "O", "O", "O", "Mg", "Mg", "Mg", "Mg", "Mg", "Mg", "Mg", "Mg", "Mg", "Mg", "Mg", "O", "O", "O", "O", "O", "O", "O", "O", "O", "O", "O", "Mg", "Mg", "Mg", "Mg", "Mg", "Mg", "Mg", "Mg", "Mg", "Mg", "Mg", "O", "O", "O", "O", "O", "O", "O", "O", "O", "O", "O", "Mg", "Mg", "Mg", "Mg", "Mg", "Mg", "Mg", "Mg", "Mg", "Mg", "Mg", "Pt", "Pt", "Pt", "Pt", "Pt", "Pt", "Pt", "Pt", "Pt", "Pt", "Pt", "Pt", "Pt", "Pt", "Pt", "Pt", "Pt", "Pt", "Pt", "Pt", "Pt", "Pt", "Pt", "Pt", "Pt", "Pt", "Pt", "Pt", "Pt", "Pt", "Pt", "Pt", "Pt", "Pt", "Pt", "Pt", "Pt", "Pt", "Pt", "Pt", "Pt", "Pt", "Pt", "Pt", "Pt", "Pt", "Pt", "Pt", "Pt", "Pt", "Pt", "Pt", "Pt", "Pt", "Pt", "Pt"], "positions_angstrom": [[-4.45, 7.416, 5.5], [-4.45, 10.383, 5.5], [-4.45, 13.349, 5.5], [-1.483, 4.45, 5.5], [-1.483, 7.416, 5.5], [-1.483, 10.383, 5.5], [-4.45, 4.45, 5.5], [-7.416, 7.416, 5.5], [1.483, 4.45, 5.5], [1.483, 7.416, 5.5], [-1.483, 1.483, 5.5], [-5.933, 5.933, 5.54], [-5.933, 8.899, 5.54], [-5.933, 11.866, 5.54], [-2.966, 2.966, 5.54], [-2.966, 5.933, 5.54], [-2.966, 8.899, 5.54], [-2.966, 11.866, 5.54], [0.0, -0.0, 5.54], [-0.0, 2.966, 5.54], [0.0, 5.933, 5.54], [0.0, 8.899, 5.54], [-5.933, 5.933, 7.622], [-5.933, 8.899, 7.622], [-5.933, 11.866, 7.622], [-2.966, 2.966, 7.622], [-2.966, 5.933, 7.622], [-2.966, 8.899, 7.622], [-2.966, 11.866, 7.622], [0.0, 0.0, 7.622], [0.0, 2.966, 7.622], [0.0, 5.933, 7.622], [0.0, 8.899, 7.622], [-4.45, 7.416, 7.622], [-4.45, 10.383, 7.622], [-4.45, 13.349, 7.622], [-1.483, 4.45, 7.622], [-1.483, 7.416, 7.622], [-1.483, 10.383, 7.622], [-4.45, 4.45, 7.622], [-7.416, 7.416, 7.622], [1.483, 4.45, 7.622], [1.483, 7.416, 7.622], [-1.483, 1.483, 7.622], [-4.445, 7.41, 9.721], [-4.447, 10.38, 9.708], [-4.442, 13.349, 9.706], [-1.494, 4.453, 9.724], [-1.492, 7.414, 9.72], [-1.477, 10.388, 9.721], [-4.436, 4.45, 9.73], [-7.413, 7.416, 9.705], [1.481, 4.452, 9.702], [1.483, 7.42, 9.702], [-1.484, 1.489, 9.712], [-5.935, 5.936, 9.736], [-5.941, 8.904, 9.734], [-5.937, 11.868, 9.732], [-2.956, 2.964, 9.745], [-2.965, 5.931, 9.743], [-2.968, 8.898, 9.738], [-2.966, 11.866, 9.735], [0.001, -0.0, 9.733], [0.002, 2.967, 9.735], [0.002, 5.936, 9.737], [0.008, 8.9, 9.739], [-5.931, 5.943, 11.807], [-5.943, 8.91, 11.802], [-5.933, 11.867, 11.791], [-2.944, 2.961, 11.877], [-2.97, 5.921, 11.891], [-2.972, 8.893, 11.81], [-2.958, 11.867, 11.801], [0.012, -0.006, 11.795], [0.005, 2.965, 11.794], [-0.004, 5.941, 11.793], [0.01, 8.906, 11.803], [-4.468, 7.425, 11.864], [-4.459, 10.375, 11.846], [-4.446, 13.34, 11.848], [-1.46, 4.449, 11.881], [-1.477, 7.433, 11.867], [-1.481, 10.384, 11.859], [-4.458, 4.452, 11.872], [-7.416, 7.418, 11.858], [1.477, 4.461, 11.86], [1.489, 7.418, 11.867], [-1.456, 1.47, 11.877], [-1.626, 9.964, 14.717], [-2.313, 12.765, 14.65], [-5.03, 13.801, 14.705], [1.075, 8.979, 14.663], [-0.251, 14.58, 14.509], [-2.947, 15.531, 14.596], [-5.64, 16.539, 14.678], [0.355, 11.818, 14.532], [-0.84, 17.281, 14.642], [-3.547, 18.278, 14.627], [2.634, 13.348, 14.676], [-4.411, 11.083, 14.706], [-4.187, 21.024, 14.677], [2.011, 16.099, 14.714], [-0.478, 8.769, 16.924], [-1.112, 11.543, 16.888], [-3.873, 12.612, 16.924], [-6.648, 13.681, 16.904], [0.976, 13.243, 16.833], [-1.723, 14.284, 16.846], [-4.504, 15.352, 16.904], [1.602, 10.523, 16.861], [0.363, 15.98, 16.873], [-2.372, 17.013, 16.874], [-5.13, 18.081, 16.896], [-0.272, 18.745, 16.918], [-3.024, 19.783, 16.909], [3.133, 14.89, 16.916], [0.673, 7.55, 19.089], [0.037, 10.304, 19.089], [-2.717, 11.364, 19.089], [-5.472, 12.423, 19.089], [2.156, 12.0, 19.089], [-0.598, 13.059, 19.089], [-3.353, 14.118, 19.089], [-6.108, 15.178, 19.089], [1.52, 14.754, 19.089], [-1.234, 15.814, 19.089], [-3.989, 16.873, 19.089], [0.885, 17.509, 19.089], [-1.87, 18.568, 19.089], [-4.624, 19.628, 19.089], [-1.587, 10.092, 21.356], [-2.223, 12.847, 21.356], [-4.978, 13.906, 21.356], [1.167, 9.033, 21.356], [-0.104, 14.542, 21.356], [-2.859, 15.602, 21.356], [-5.613, 16.661, 21.356], [0.532, 11.788, 21.356], [-0.74, 17.297, 21.356], [-3.494, 18.356, 21.356], [2.65, 13.483, 21.356], [-4.342, 11.152, 21.356], [-4.13, 21.111, 21.356], [2.015, 16.237, 21.356]]}, "structure_relaxed_by_DFT": {"cell_angstrom": [[2.966, 8.899, 0.0], [-8.899, 5.933, 0.0], [0.0, 0.0, 26.856]], "elements": ["O", "O", "O", "O", "O", "O", "O", "O", "O", "O", "O", "Mg", "Mg", "Mg", "Mg", "Mg", "Mg", "Mg", "Mg", "Mg", "Mg", "Mg", "O", "O", "O", "O", "O", "O", "O", "O", "O", "O", "O", "Mg", "Mg", "Mg", "Mg", "Mg", "Mg", "Mg", "Mg", "Mg", "Mg", "Mg", "O", "O", "O", "O", "O", "O", "O", "O", "O", "O", "O", "Mg", "Mg", "Mg", "Mg", "Mg", "Mg", "Mg", "Mg", "Mg", "Mg", "Mg", "O", "O", "O", "O", "O", "O", "O", "O", "O", "O", "O", "Mg", "Mg", "Mg", "Mg", "Mg", "Mg", "Mg", "Mg", "Mg", "Mg", "Mg", "Pt", "Pt", "Pt", "Pt", "Pt", "Pt", "Pt", "Pt", "Pt", "Pt", "Pt", "Pt", "Pt", "Pt", "Pt", "Pt", "Pt", "Pt", "Pt", "Pt", "Pt", "Pt", "Pt", "Pt", "Pt", "Pt", "Pt", "Pt", "Pt", "Pt", "Pt", "Pt", "Pt", "Pt", "Pt", "Pt", "Pt", "Pt", "Pt", "Pt", "Pt", "Pt", "Pt", "Pt", "Pt", "Pt", "Pt", "Pt", "Pt", "Pt", "Pt", "Pt", "Pt", "Pt", "Pt", "Pt"], "positions_angstrom": [[-4.45, 7.416, 5.5], [-4.45, 10.383, 5.5], [-4.45, 13.349, 5.5], [-1.483, 4.45, 5.5], [-1.483, 7.416, 5.5], [-1.483, 10.383, 5.5], [-4.45, 4.45, 5.5], [-7.416, 7.416, 5.5], [1.483, 4.45, 5.5], [1.483, 7.416, 5.5], [-1.483, 1.483, 5.5], [-5.933, 5.933, 5.54], [-5.933, 8.899, 5.54], [-5.933, 11.866, 5.54], [-2.966, 2.966, 5.54], [-2.966, 5.933, 5.54], [-2.966, 8.899, 5.54], [-2.966, 11.866, 5.54], [0.0, -0.0, 5.54], [0.0, 2.966, 5.54], [0.0, 5.933, 5.54], [0.0, 8.899, 5.54], [-5.933, 5.933, 7.622], [-5.933, 8.899, 7.622], [-5.933, 11.866, 7.622], [-2.966, 2.966, 7.622], [-2.966, 5.933, 7.622], [-2.966, 8.899, 7.622], [-2.966, 11.866, 7.622], [0.0, 0.0, 7.622], [0.0, 2.966, 7.622], [0.0, 5.933, 7.622], [0.0, 8.899, 7.622], [-4.45, 7.416, 7.622], [-4.45, 10.383, 7.622], [-4.45, 13.349, 7.622], [-1.483, 4.45, 7.622], [-1.483, 7.416, 7.622], [-1.483, 10.383, 7.622], [-4.45, 4.45, 7.622], [-7.416, 7.416, 7.622], [1.483, 4.45, 7.622], [1.483, 7.416, 7.622], [-1.483, 1.483, 7.622], [-4.449, 7.403, 9.748], [-4.45, 10.376, 9.723], [-4.432, 13.353, 9.72], [-1.51, 4.452, 9.742], [-1.504, 7.409, 9.733], [-1.473, 10.395, 9.738], [-4.43, 4.455, 9.762], [-7.404, 7.418, 9.719], [1.478, 4.449, 9.708], [1.481, 7.42, 9.702], [-1.49, 1.497, 9.72], [-5.937, 5.94, 9.723], [-5.944, 8.908, 9.718], [-5.938, 11.869, 9.711], [-2.956, 2.962, 9.712], [-2.966, 5.931, 9.714], [-2.97, 8.899, 9.722], [-2.967, 11.866, 9.721], [0.003, -0.001, 9.71], [0.002, 2.967, 9.715], [-0.0, 5.937, 9.714], [0.007, 8.9, 9.718], [-5.931, 5.964, 11.867], [-5.959, 8.922, 11.841], [-5.945, 11.868, 11.775], [-2.93, 2.952, 11.961], [-2.976, 5.902, 11.965], [-2.98, 8.884, 11.807], [-2.955, 11.874, 11.797], [0.011, -0.006, 11.765], [0.001, 2.965, 11.776], [-0.009, 5.942, 11.77], [0.016, 8.907, 11.788], [-4.468, 7.441, 11.858], [-4.46, 10.391, 11.84], [-4.464, 13.338, 11.837], [-1.438, 4.447, 11.865], [-1.462, 7.438, 11.854], [-1.49, 10.368, 11.854], [-4.471, 4.442, 11.868], [-7.438, 7.427, 11.838], [1.465, 4.475, 11.829], [1.487, 7.419, 11.827], [-1.446, 1.454, 11.846], [-1.589, 9.902, 14.608], [-2.283, 12.668, 14.517], [-5.001, 13.724, 14.586], [1.141, 8.874, 14.534], [-0.198, 14.528, 14.32], [-2.919, 15.428, 14.393], [-5.616, 16.477, 14.56], [0.391, 11.746, 14.337], [-0.789, 17.214, 14.504], [-3.498, 18.19, 14.43], [2.66, 13.298, 14.564], [-4.371, 11.0, 14.596], [-4.129, 20.934, 14.533], [2.043, 16.051, 14.6], [-0.462, 8.752, 16.78], [-1.108, 11.534, 16.737], [-3.865, 12.586, 16.779], [-6.643, 13.661, 16.761], [0.954, 13.252, 16.658], [-1.734, 14.281, 16.675], [-4.492, 15.332, 16.75], [1.58, 10.541, 16.69], [0.36, 15.965, 16.718], [-2.382, 16.995, 16.702], [-5.114, 18.066, 16.739], [-0.266, 18.715, 16.777], [-3.025, 19.752, 16.757], [3.146, 14.876, 16.768], [0.651, 7.578, 18.911], [0.016, 10.333, 18.911], [-2.739, 11.392, 18.911], [-5.494, 12.452, 18.911], [2.134, 12.028, 18.911], [-0.62, 13.087, 18.911], [-3.375, 14.147, 18.911], [-6.129, 15.206, 18.911], [1.499, 14.782, 18.911], [-1.256, 15.842, 18.911], [-4.011, 16.901, 18.911], [0.863, 17.537, 18.911], [-1.892, 18.596, 18.911], [-4.646, 19.656, 18.911], [-1.609, 10.121, 21.177], [-2.245, 12.875, 21.177], [-4.999, 13.935, 21.177], [1.146, 9.061, 21.177], [-0.126, 14.571, 21.177], [-2.88, 15.63, 21.177], [-5.635, 16.69, 21.177], [0.51, 11.816, 21.177], [-0.762, 17.325, 21.177], [-3.516, 18.385, 21.177], [2.629, 13.511, 21.177], [-4.364, 11.18, 21.177], [-4.152, 21.139, 21.177], [1.993, 16.266, 21.177]]}, "run_times": ["search of a film's placings with PET-MAD (144 atoms): 137 s on 16 vCPUs (AMD EPYC).", "r²SCAN+rVV10 relaxation of a slab, 5 runs (56 to 144 atoms): 65 to 1,537 s each on 16 vCPUs (AMD EPYC, Intel Xeon).", "r²SCAN+rVV10 levels of a slab (144 atoms): 450 s on 16 vCPUs (Intel Xeon)."]}